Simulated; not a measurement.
{"formula": "CuAsCl", "space_group": "R-3m", "property": "one free layer's structure and bands, and the energy to peel it off the crystal", "method": {"name": "r²SCAN+rVV10, with HSE06 for the gap that is marked so", "program": "dft", "known_error": "In our tests its exfoliation energies lay within the wide scatter of measurements for three crystals and 35% under the one measurement for a fourth, the gaps of 11 monolayers were on average a fifth narrower than tunnelling spectra give on a substrate (which itself narrows them), and the ionisation energies of three dichalcogenides were within 0.15 eV of the usual values on a substrate, so that with the narrow gaps their affinities came out 0.4 to 0.6 eV too large, while wide-gap BN's ionisation energy was 1.5 eV too small. Those tests were all without HSE06."}, "notes": ["The layer's values leave out spin–orbit coupling.", "The shortest contact between the crystal's layers is Cl–Cl.", "The layer was relaxed with about 14 Å of vacuum between its images, keeping its symmetry, and wasn't tested for distortions or unstable vibrations. Its cell is converged to about 0.3% by its stress, with any steps made between relaxations in fixed cells.", "The space group and the ground state are the bulk crystal's, as are the sizes of the errors in the later notes, though their warnings about the method hold for the layer too.", "The remaining notes are on the crystal's structure and ground state.", "r²SCAN binds monovalent Cu in halides too weakly against divalent Cu and the metal, by 0.3 to 0.5 eV for each Cu atom in our tests against measurement. So it makes the real CuCl, CuBr and CuI unstable, and halides with less Cu too stable.", "r²SCAN+rVV10 puts Cu's and Ag's filled d levels too high, so such a compound's gap is typically 1 to 2 eV too narrow, and can close."], "caution": "Some of these results are doubtful; see the notes after them.", "structure": {"free_layer": {"layer_group_in_its_standard_setting": "p-3m1", "cell": {"a": 3.658, "b": 3.658, "gamma": 120.0}, "columns": ["element", "x", "y", "height_Å"], "atoms": [["Cu", 0.6667, 0.3333, -2.954], ["Cu", 0.3333, 0.6667, 2.954], ["As", 0.6667, 0.3333, -0.672], ["As", 0.3333, 0.6667, 0.672], ["Cl", 0.0, 0.0, -3.88], ["Cl", 0.0, 0.0, 3.88]], "relaxed_in": "r²SCAN+rVV10"}, "bulk_crystal": {"cell": {"a": 3.671, "c": 31.851}, "sites": [["Cu", "6c", 0, 0, 0.0738], ["As", "6c", 0, 0, 0.1456], ["Cl", "6c", 0, 0, 0.3791]], "relaxed_in": "r²SCAN+rVV10", "starting_structure": "a calculated one from the Alexandria database"}}, "values": {"exfoliation_energy_meV_per_Å2": 16.6, "exfoliation_energy_meV_per_atom": 32, "layer_band_gap_eV": 0.67, "layer_gap_is_direct": true, "layer_valence_top_at": "Γ", "layer_conduction_bottom_at": "Γ", "layer_band_gap_hse06_eV": 1.25, "layer_ionisation_energy_eV": 6.16, "layer_electron_affinity_eV": 5.48, "layer_magnetic_order": "none", "layer_thickness_between_outermost_nuclei_Å": 7.76, "layer_strain_when_freed_percent": -0.4, "layer_spacing_in_the_crystal_Å": 10.62, "shortest_contact_between_layers_Å": 3.61}, "ground_state": {"method": "r²SCAN+rVV10", "program": "dft", "energy_above_hull_meV_per_atom": 8, "magnetic_order": "none"}, "notes_on_the_results": {"notes": ["Where the edges lie is less sure than the gap, since other valleys may come close.", "In HSE06, by the DFT code, at the same positions and without spin–orbit coupling, the layer's gap is 1.25 eV, direct or nearly so. The crystal's gap in HSE06 is 0.83 eV.", "The remaining notes are on the crystal's structure and ground state.", "The crystal's relaxation began in space group C2/m with 6 atoms in the primitive cell, and ended within 0.03 Å of the higher symmetry of space group R-3m.", "The crystal lies 8 meV per atom above another structure of this formula, one from our own calculations in space group P-3m1."]}, "run_times": {"this_property": ["r²SCAN+rVV10 single point, 5 runs (6 atoms): from 9 s (81 k-points, cell with vacuum) to 33 s (324 k-points) on 4 vCPUs, summing to 94 s.", "r²SCAN+rVV10 single point (6 atoms, 324 k-points): 9 s on 16 vCPUs (AMD EPYC).", "r²SCAN+rVV10 relaxation in a fixed cell, 3 runs (6 atoms, 81 k-points, cell with vacuum): from 11 s (5 steps) to 22 s (6 steps) on 4 vCPUs, summing to 48 s.", "r²SCAN+rVV10 single point with band energies, 2 runs (6 atoms, 81 k-points, cell with vacuum): 14 s (bands at 17 k-points) and 19 s (bands at 60 k-points) on 4 vCPUs.", "HSE06 single point with band energies, 3 runs (6 atoms): from 21 s (120 k-points, bands at 2 k-points) to 75 s (144 k-points, bands at 2 k-points) on 16 vCPUs, summing to 2.0 min.", "HSE06 single point (6 atoms, 120 k-points): 12 s on 16 vCPUs (AMD EPYC).", "Together these used 49 vCPU-minutes."]}}